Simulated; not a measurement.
{"formula": "K2CrPu2Se6", "space_group": "C2/m", "property": "magnetic ground state among collinear orders", "method": {"name": "r²SCAN+rVV10", "program": "dft", "known_error": "On compounds of Ce, Yb and the actinides in our tests, it told rightly whether a magnet has a net moment or is an antiferromagnet in 29 of 41, and gave moments to 30 of 43 that have no magnetic order."}, "notes": ["The moments are spins alone, and a site's is that within a sphere whose radius is about 0.4 of its atom's shortest bond.", "A label such as Se1 counts that element's sites, in the structure's order.", "The values with spin–orbit coupling rest on a further run, with no atom moved and the spins started along c. All the others leave it out. A small change in an actinide's spin doesn't show that the coupling matters little.", "The polarisation is averaged over about 0.1 eV.", "A partly filled 5f shell has several states in r²SCAN, and a calculation can end in one that is up to 0.1 eV per atom above the lowest, with another gap and another ranking of the magnetic orders.", "The moments on plutonium are the spins alone, without the orbital moment, which opposes the spin and is usually as large or larger. The real moments on plutonium, and their order, may be quite different, or they may vanish. With five 5f electrons plutonium's real moment is about 1 μB at most, and with six it is zero, so a larger spin here doesn't mean a larger real moment.", "Without a U, r²SCAN+rVV10 can turn an insulating sulfide or selenide with moments into a metal, as r²SCAN did GaV₄S₈ in our tests, though most such metals had no gap in HSE06 either.", "r²SCAN+rVV10 can give a metal moments that are too large, or that the real one lacks, and can choose the wrong order."], "caution": "Some of these results are doubtful; see the notes after them.", "structure": {"cell": {"a": 7.131, "b": 11.839, "c": 8.022, "beta": 107.06}, "sites": [["K", "4g", 0, 0.1749, 0], ["Cr", "2c", 0, 0, 0.5], ["Pu", "4h", 0, 0.3336, 0.5], ["Se", "4i", 0.2317, 0, 0.3033], ["Se", "8j", 0.2237, 0.1539, 0.6968]], "relaxed_in": "r²SCAN+rVV10", "starting_structure": "a calculated one from the Alexandria database"}, "values": {"magnetic_order": "ferromagnetic", "kind_of_order_is_decided_in_this_method": false, "net_moment_μB_per_formula_unit": 12.0, "magnetisation_T": 0.43, "site_moments_μB": {"Cr": 3.0, "Pu": 4.53, "Se1": -0.11, "Se2": -0.12}, "spin_polarisation_at_fermi_level_percent": 100, "whole_band_gap_of_the_insulating_spin_eV": 2.61, "with_spin_orbit": {"sizes_of_spin_moments_μB": {"Cr": 3.0, "Pu": 4.32}, "net_spin_moment_μB_per_formula_unit": 11.72}, "without_it_on_the_same_k_points": {"sizes_of_spin_moments_μB": {"Cr": 3.0, "Pu": 4.53}, "net_spin_moment_μB_per_formula_unit": 12.0}, "list_of_orders": [{"order": "parallel spins", "energy_meV_per_magnetic_atom": 0}, {"order": "spins opposed in none of the Pu–Pu pairs at 3.94 Å, none of the Cr–Pu pairs at 3.95 Å, none at 4.07 Å and all at 8.01 Å", "energy_meV_per_magnetic_atom": 0.1}, {"order": "spins opposed in none of the Pu–Pu pairs at 3.94 Å, none of the Cr–Pu pairs at 3.95 Å, half at 4.07 Å and none at 8.01 Å", "energy_meV_per_magnetic_atom": 15.8}, {"order": "spins opposed in all of the Pu–Pu pairs at 3.94 Å, none of the Cr–Pu pairs at 3.95 Å, half at 4.07 Å and half at 8.01 Å", "energy_meV_per_magnetic_atom": 21}, {"order": "Cr opposed to Pu (spins opposed in none of the Pu–Pu pairs at 3.94 Å, all of the Cr–Pu pairs at 3.95 Å, all at 4.07 Å and all at 8.01 Å)", "energy_meV_per_magnetic_atom": 29}]}, "ground_state": {"method": "r²SCAN+rVV10", "program": "dft", "energy_above_hull_meV_per_atom": 64}, "notes_on_the_results": {"notes": ["By their coarse meshes of k-points, the list's energies can be several meV off.", "The magnetic order is undecided, since the lowest states are too close to rank with confidence. One of them has opposed spins and no net moment, and the values are for another.", "This is the lowest state found from 12 collinear starts. The list's distances and energies, per Cr or Pu atom, are from rougher runs with fewer k-points, on the structure relaxed from parallel spins. With the full k-points, and relaxed only where that promised a gain, the best other state lies 0.1 meV per Cr or Pu atom higher. The list leaves out further states, from +29 up.", "The ground state's Fermi level lies less than 0.1 eV above a gap of about 0.4 eV, with 1 electron between them for every 11 atoms. It is a half-metal, with its gap in the minority spin. r²SCAN puts the filled 5f levels of plutonium too high and the empty ones too low, which can close a gap, and then makes its magnetic order and spin polarisation unreliable."]}}